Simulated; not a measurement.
{"formula": "ZnGaAlTe4", "space_group": "I-4", "property": "Seebeck coefficient against doping and temperature", "of": {"carriers": "holes"}, "method": {"name": "Boltzmann equation at a constant relaxation time, on HSE06's bands with spin–orbit coupling, as our own script fitted them to its levels and r²SCAN's", "program": "The DFT code and BoltzTraP2 26.3.1", "known_error": "In our only tests with gaps over 1 eV in r²SCAN, on three oxides and TiCoSb, whose gaps reach 2.2 eV, it fell short of all 14 measured coefficients, typically by a third."}, "notes": ["BoltzTraP2 interpolated the bands from 201 k-points that symmetry leaves distinct, and misses further points near the edges by about 1 meV.", "Each mass is that of one parabolic band with as many holes and the same conductivity or Seebeck coefficient.", "The values without an axis are for grains of all orientations side by side.", "While one sign of carrier conducts, the coefficient depends on how the relaxation time changes with energy, and not on its length. The second set of values has scattering in proportion to the density of states, which in doped crystals missed measurements by more, nearly always falling short, and sometimes had the wrong sign.", "The highest power factor is sought among the dopings of 10¹⁷ to 10²¹ per cm³ that give the coefficient the carriers' own sign, and leave the Fermi level within 0.5 eV of the gap.", "Doping only moves the Fermi level in the static crystal's bands, which is crude at 10²¹ per cm³. Phonon drag and polarons are left out, and whether the crystal can be so doped or so heated isn't calculated.", "The remaining notes are on the crystal's structure and ground state.", "The gap in r²SCAN+rVV10 is typically 20 to 30% too narrow, by our tests.", "With spin–orbit coupling a gap in r²SCAN+rVV10 is usually too narrow, so it needn't be nearer the real one than the gap without."], "caution": "Some of these results are doubtful; see the notes after them.", "values": {"net_doping_per_cm3": [1e+18, 1e+19, 1e+20, 1e+21], "seebeck_coefficient_microvolt_per_K": {"300 K": [480, 285, 115, 35], "600 K": [576, 379, 193, 68], "900 K": [636, 438, 248, 98]}, "seebeck_coefficient_with_scattering_by_density_of_states_microvolt_per_K": {"300 K": [407, 222, 75, 11], "600 K": [512, 316, 137, 25], "900 K": [568, 371, 182, 41]}, "seebeck_coefficient_by_axis_microvolt_per_K": {"a": {"300 K": [480, 285, 116, 35], "600 K": [576, 379, 193, 68], "900 K": [636, 439, 248, 97]}, "c": {"300 K": [479, 284, 115, 35], "600 K": [575, 378, 193, 69], "900 K": [636, 438, 247, 100]}}, "conductivity_over_relaxation_time_1e18_per_ohm_m_s": {"300 K": [0.05, 0.5, 4.8, 39], "600 K": [0.047, 0.47, 4.6, 38], "900 K": [0.044, 0.44, 4.3, 36]}, "conductivity_over_relaxation_time_by_axis_1e18_per_ohm_m_s": {"a": {"300 K": [0.05, 0.5, 4.8, 39], "600 K": [0.047, 0.47, 4.5, 38], "900 K": [0.044, 0.44, 4.3, 36]}, "c": {"300 K": [0.051, 0.51, 4.9, 39], "600 K": [0.048, 0.47, 4.6, 38], "900 K": [0.044, 0.44, 4.3, 36]}}, "undoped_seebeck_coefficient_microvolt_per_K": {"900 K": -60}, "undoped_seebeck_coefficient_with_scattering_by_density_of_states_microvolt_per_K": {"900 K": -553}, "undoped_seebeck_coefficient_by_axis_microvolt_per_K": {"a": {"900 K": -100}, "c": {"900 K": 29}}, "undoped_conductivity_over_relaxation_time_1e18_per_ohm_m_s": {"900 K": 0.00014}, "undoped_conductivity_over_relaxation_time_by_axis_1e18_per_ohm_m_s": {"a": {"900 K": 0.00015}, "c": {"900 K": 0.00013}}, "undoped_carriers_of_each_sign_per_cm3": {"900 K": 1500000000000000.0}, "fermi_level_below_the_valence_band_top_eV": {"300 K": [-0.07, -0.01, 0.09, 0.34], "600 K": [-0.21, -0.09, 0.06, 0.33], "900 K": [-0.37, -0.19, 0.01, 0.31]}, "conductivity_mass_in_electron_masses": {"300 K": [0.56, 0.56, 0.58, 0.73], "600 K": [0.6, 0.6, 0.62, 0.74], "900 K": [0.64, 0.64, 0.66, 0.78]}, "seebeck_mass_in_electron_masses": {"300 K": [0.9, 0.9, 0.92, 1.2], "600 K": [0.95, 0.95, 0.97, 1.2], "900 K": [1.0, 1.0, 1.0, 1.2]}, "highest_power_factor_over_relaxation_time_1e10_W_per_m_K2_s": {"300 K": 6.5, "600 K": 19, "900 K": 36}, "doping_at_that_power_factor_per_cm3": {"300 K": 8e+19, "600 K": 3e+20, "900 K": 6e+20}, "seebeck_coefficient_at_that_power_factor_microvolt_per_K": {"300 K": 129, "600 K": 117, "900 K": 126}, "gap_of_these_bands_eV": 1.67}, "structure": {"cell": {"a": 5.985, "c": 11.837}, "sites": [["Zn", "2a", 0, 0, 0], ["Ga", "2c", 0, 0.5, 0.25], ["Al", "2b", 0, 0, 0.5], ["Te", "8g", 0.2341, 0.263, 0.6328]], "relaxed_in": "r²SCAN+rVV10", "starting_structure": "a calculated one from the Open Quantum Materials Database"}, "ground_state": {"method": "r²SCAN+rVV10", "program": "dft", "energy_above_hull_meV_per_atom": 1, "magnetic_order": "none"}, "notes_on_the_results": {"notes": ["The bands are r²SCAN's, corrected by a fit to HSE06's own levels at 52 k-points. Near the edges the fit misses a point that is left out of it by about 2 meV, on average.", "The bands have a gap of 1.67 eV, against a gap of 1.26 eV in r²SCAN with spin–orbit coupling.", "Within 0.3 eV of their top, the valence bands have maxima at Γ (one valley) and at Γ (one valley, 0.02 eV lower).", "The undoped values hang on the gap, and the coefficient above all on the assumption that electrons and holes have the same relaxation time. At 900 K they hold only for a perfect crystal, since a real one's defects can outnumber so few carriers. At 900 K the coefficient can be tens of μV/K off, since the sums count no state over 18 kT from the Fermi level. At 300 and 600 K the gap is too wide for the sums to give them."]}, "run_times": {"this_property": ["r²SCAN single point, 2 runs (7 atoms): 8 s (4×4×4 k-mesh) and 10 s (200 k-points) on 4 vCPUs (AMD EPYC).", "r²SCAN single point with band energies, 2 runs (7 atoms, 4×4×4 k-mesh): 13 s (bands at 27 k-points) and 30 s (bands at 62 k-points) on 4 vCPUs (AMD EPYC).", "r²SCAN+SOC single point with band energies, 4 runs (7 atoms, 4×4×4 k-mesh): from 8 s (bands at 11 k-points) to 42 s (bands at 109 k-points) on 16 vCPUs, summing to 97 s.", "r²SCAN+SOC single point with band energies, 3 runs (7 atoms, 4×4×4 k-mesh): from 10 s (bands at 5 k-points) to 43 s (bands at 8 k-points) on 4 vCPUs, summing to 65 s.", "Gaussian-process model of a hybrid's correction to the bands, 3 runs: 1 to 2 s each on 4 vCPUs, summing to 5 s.", "HSE06+SOC single point with band energies, 2 runs (7 atoms, 16 k-points, light settings): 2.4 min (bands at 27 k-points) and 6.5 min (bands at 20 k-points) on 16 vCPUs.", "BoltzTraP2, band interpolation and Boltzmann transport (7 atoms, 16 bands, 201 irreducible k-points): 18 s on 4 vCPUs (AMD EPYC).", "BoltzTraP2, band interpolation and search for valleys (7 atoms, 16 bands, 201 irreducible k-points): 11 s on 4 vCPUs (AMD EPYC).", "Together these used 3.0 vCPU-hours."]}}